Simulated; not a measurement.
{"formula": "K4Pa3SnO12", "space_group": "Im-3m", "property": "Bader charges", "method": {"name": "r²SCAN, with Bader's analysis of the density", "program": "our DFT code", "known_error": "In our tests on over 100 crystals, our DFT code's and VASP's mean charges of an element differed by 0.01 e in the median, and by about 0.3 e at most, in perchlorates, where our DFT code's match a calculation with all the electrons."}, "notes": ["A Bader charge is not an oxidation state: in a salt it's usually smaller, and in an alloy it also counts how the atoms share the space.", "Our own script averages the atoms' charges, and gives any maximum of the density on a bond between two like atoms of a non-metal or metalloid to those atoms.", "Electrons between the atoms, as in an electride, count as an atom's unless the density has a maximum there.", "The values leave out spin–orbit coupling.", "The remaining notes are on the crystal's structure and ground state.", "Few compounds of Pa have been made, so a missing competing phase is likelier than usual.", "Without a U, r²SCAN can turn an insulating oxide or halide with moments into a metal.", "r²SCAN can give a metal moments that are too large, or that the real one lacks, and can choose the wrong order."], "caution": "The crystal's structure or ground state is in some doubt; see the notes after the results.", "values": {"mean_charges_e": {"K": 0.85, "Pa": 2.96, "Sn": 2.54, "O": -1.24}, "mean_basin_volumes_Å3": {"K": 18.3, "Pa": 15.4, "Sn": 10.6, "O": 15.5}}, "structure": {"cell": {"a": 8.581}, "sites": [["K", "8c", 0.25, 0.25, 0.25], ["Pa", "6b", 0, 0.5, 0.5], ["Sn", "2a", 0, 0, 0], ["O", "12d", 0.25, 0, 0.5], ["O", "12e", 0.2458, 0, 0]], "relaxed_in": "r²SCAN", "starting_structure": "a calculated one from the Alexandria database"}, "ground_state": {"method": "r²SCAN", "program": "our DFT code", "energy_above_hull_meV_per_atom": 66, "magnetic_order": "ferromagnetic", "kind_of_order_is_decided_in_this_method": false}, "notes_on_the_results": {"notes": ["The remaining notes are on the crystal's structure and ground state.", "The magnetic order is undecided, since the lowest states are too close to rank with confidence.", "The ground state's Fermi level lies less than 0.1 eV below a gap of about 3.7 eV, with 1 hole between them for every 20 atoms. A functional without exact exchange, or a high symmetry, can spread out a carrier that the real crystal traps.", "The moments vanish in a run with spin–orbit coupling, so the magnetic order that is given may exist only without it."]}, "run_times": {"this_property": ["Our DFT code, r²SCAN single point with Bader charges (20 atoms, 7×7×7 k-mesh, spin-polarised): 35 s on 16 vCPUs (Intel Xeon)."]}}